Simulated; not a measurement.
{"formula": "Ca2FeIr3Ge4", "space_group": "P-4m2", "property": "electric field gradients and quadrupole couplings", "method": {"name": "r²SCAN", "program": "dft", "known_error": "These runs use the DFT code's usual PAW data, as the ground state did."}, "notes": ["The gradients are for atoms at rest. Vzz is the tensor's principal value of largest size. A coupling is the size of eQVzz/h, for the isotope's tabulated quadrupole moment Q (Stone, IAEA, INDC(NDS)-0833, 2021). A site's number counts its element's sites in the structure's order.", "Spin–orbit coupling is left out, which can move the gradients at and beside Ir. In our tests it moved some heavy elements' by next to nothing, and Bi's in Bi₂Se₃ by over half.", "The remaining notes are on the crystal's structure and ground state.", "r²SCAN puts the magnetic metals Cr, Fe and Co too low in energy beside many of their compounds, so one that has been made can seem unstable, most of all where that element is among its competing phases.", "r²SCAN can give a metal moments that are too large, or that the real one lacks, and can choose the wrong order."], "caution": "Some of these results are doubtful; see the notes after them.", "values": {"sites": {"Ca": {"Vzz_1e21_V_per_m2": 1.08, "asymmetry": 0.09, "isotope": "43Ca", "quadrupole_coupling_size_MHz": 1.07, "highest_NQR_line_MHz": 0.229}, "Fe": {"Vzz_1e21_V_per_m2": 3.3, "asymmetry": 0.53}, "Ir1": {"Vzz_1e21_V_per_m2": 4.49, "asymmetry": 0.79, "Vzz_axis": "along c", "isotope": "191Ir", "quadrupole_coupling_size_MHz": 88.7, "highest_NQR_line_MHz": 48.7}, "Ir2": {"Vzz_1e21_V_per_m2": -15.9, "asymmetry": 0.07, "Vzz_axis": "along c (towards a neighbouring Ge)", "isotope": "191Ir", "quadrupole_coupling_size_MHz": 314, "highest_NQR_line_MHz": 157}, "Ge1": {"Vzz_1e21_V_per_m2": -5.74, "asymmetry": 0.01, "isotope": "73Ge", "quadrupole_coupling_size_MHz": 27.2, "highest_NQR_line_MHz": 4.53}, "Ge2": {"Vzz_1e21_V_per_m2": -6.3, "asymmetry": 0.04, "isotope": "73Ge", "quadrupole_coupling_size_MHz": 29.9, "highest_NQR_line_MHz": 4.98}, "Ge3": {"Vzz_1e21_V_per_m2": -3.71, "asymmetry": 0.06, "isotope": "73Ge", "quadrupole_coupling_size_MHz": 17.6, "highest_NQR_line_MHz": 2.93}}}, "structure": {"cell": {"a": 4.121, "c": 10.513}, "sites": [["Ca", "2g", 0, 0.5, 0.2487], ["Fe", "1a", 0, 0, 0], ["Ir", "1b", 0.5, 0.5, 0], ["Ir", "2g", 0, 0.5, 0.6296], ["Ge", "1c", 0.5, 0.5, 0.5], ["Ge", "1d", 0, 0, 0.5], ["Ge", "2g", 0, 0.5, 0.8668]], "relaxed_in": "r²SCAN", "starting_structure": "a calculated one from the Alexandria database"}, "ground_state": {"method": "r²SCAN", "program": "dft", "energy_above_hull_meV_per_atom": 87, "magnetic_order": "antiferromagnetic"}, "notes_on_the_results": {"notes": ["By Löwdin's projections in the DFT code, Ir1's d orbitals hold 8.13 electrons, and dxy + dx²−y² − (dxz + dyz)/2 − dz² is −0.08, with z along the axis of Vzz; Ir2's d orbitals hold 8.18 electrons, and dxy + dx²−y² − (dxz + dyz)/2 − dz² is +0.02, with z along the axis of Vzz. These counts move charge from anions to cations, so they compare only between sites with like neighbours, and to about 0.03 electron. A positive imbalance makes Vzz more positive, but uneven p orbitals, which aren't counted, often outweigh it.", "The gradient at Ir1 and Ir2 is less sure than the known error says.", "At Ca, Fe, Ge1, Ge2 and Ge3, a coarser mesh of k-points may change the gradient by up to a quarter, or by 0.04 × 10²¹ V/m² where it is small.", "The gradients are those of the magnetic state, whose order, uneven filling of the orbitals or slight distortion can give a site a gradient or an asymmetry that the structure's symmetry forbids. Where it makes a site's atoms differ, the largest is given. Vzz runs from −15.9 to −12.5 at Ir2 and from −3.71 to −2.44 at Ge3. An NQR line leaves out the hyperfine field of that order, which would split it.", "The remaining notes are on the crystal's structure and ground state.", "In its magnetic order, a distortion strains the crystal by up to 0.7% and shifts atoms by up to 0.01 Å, which is averaged out in the structure that is given."]}, "run_times": {"this_property": ["r²SCAN single point with electric field gradients (20 atoms, 528 k-points, spin-polarised): 6.2 min on 16 vCPUs (Intel Xeon).", "r²SCAN single point with electric field gradients on a coarser k-mesh as a check (20 atoms, 240 k-points, spin-polarised): 2.1 min on 16 vCPUs (Intel Xeon).", "r²SCAN single point (20 atoms, 240 k-points, spin-polarised): 88 s on 16 vCPUs (AMD EPYC).", "Together these used 2.6 vCPU-hours."]}}